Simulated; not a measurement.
{"formula": "NiGa2GeO6", "space_group": "C2/c", "property": "refractive index and optical absorption", "method": {"name": "r²SCAN+U by independent particles, moved to HSE06's gap, without excitons, local fields, phonons or spin–orbit coupling", "program": "dft", "known_error": "We have no test on magnets, and in our tests on 54 other crystals with direct gaps over 1.2 eV, it missed the refractive index measured below the gap by 3% on average."}, "notes": ["In a magnet one shift for all transitions is crude, and those within an ion's own shell, which colour many such crystals, are missing.", "The onsets share the error of HSE06's gap. In our tests on 44 magnetic insulators of 3d metals, HSE06 missed the measured gap, mostly an edge of absorption, by 0.7 eV on average, and was usually too wide.", "The remaining notes are on the crystal's structure and ground state.", "In our tests on oxides of divalent Mn or Ni, the gap in r²SCAN with a U was mostly too narrow, by up to 1.8 eV.", "r²SCAN+U can choose the wrong magnetic order, or give one to a crystal that really has none."], "structure": {"cell": {"a": 9.361, "b": 8.756, "c": 5.116, "beta": 98.01}, "sites": [["Ni", "4e", 0, 0.0858, 0.25], ["Ga", "8f", 0.1879, 0.4022, 0.2951], ["Ge", "4e", 0, 0.7361, 0.25], ["O", "8f", 0.106, 0.252, 0.082], ["O", "8f", 0.1136, 0.1006, 0.6285], ["O", "8f", 0.1284, 0.4129, 0.6298]], "relaxed_in": "r²SCAN+U (U = 2.4 eV on Ni)", "starting_structure": "a calculated one from the Alexandria database"}, "values": {"refractive_index_at_long_wavelengths": 1.9, "electronic_permittivity": 3.62, "refractive_index_at_589_nm": 1.93, "refractive_index_at_589_nm_by_polarisation": {"at 11° from a": 1.92, "along b": 1.94, "at 19° from c": 1.95}, "birefringence_at_long_wavelengths": 0.034, "birefringence_at_589_nm": 0.033, "abbe_number": 38, "onset_of_direct_absorption_at_1_per_μm_eV": 4.2, "onset_above_band_gap_eV": 0.62, "onset_of_direct_absorption_at_10_per_μm_eV": 5.35, "direct_absorption_at_589_nm_per_μm": 0, "efficiency_of_an_ideal_solar_cell_0.5_μm_thick_by_direct_absorption_percent": 0.1}, "ground_state": {"method": "r²SCAN+U", "program": "dft", "energy_above_hull_meV_per_atom": 30, "magnetic_order": "antiferromagnetic"}, "notes_on_the_results": {"notes": ["Every transition is moved up by 1.07 eV, which makes the least direct gap 3.59 eV, as in HSE06. That is also its band gap, to within 0.02 eV.", "The transition across r²SCAN+U's least direct gap is weak: its Kane energy 2|p|²/m is 0.14 eV, as a mean over polarisations. That is summed over the 2 transitions within about 0.03 eV of the lowest. The first transition at that point whose mean Kane energy is 1 eV or more lies 0.64 eV higher.", "Direct absorption that is under 1 per μm, but can still matter in a thick piece, begins at the least direct gap of 3.59 eV.", "Some polarisation reaches 1 per μm at 4.03 eV, and at 4.47 eV all of them do, a spread of 0.43 eV. The first polarisation lies at 36° from a and the last at 28° from c, 74° apart.", "Up to 11 eV, the mean ε₂, smoothed, has a peak of 2.8 at 7.8 eV."]}, "run_times": {"this_property": ["HSE06 single point with band energies (40 atoms, 16 k-points, bands at 5 k-points, spin-polarised): 2.1 min on 16 vCPUs (AMD EPYC).", "r²SCAN+U single point with independent-particle optics, 2 runs (40 atoms, 96 k-points, spin-polarised): 73 s (1 k-point for the optics, 77 empty bands) and 85 min (119 empty bands) on 16 vCPUs (AMD EPYC).", "Together these used 24 vCPU-hours."]}}